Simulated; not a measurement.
{"formula": "FrPbI2Br", "space_group": "P4/mmm", "property": "refractive index and optical absorption", "method": {"name": "r²SCAN with spin–orbit coupling, by independent particles, with the shift that would give HSE06's gap without the coupling, and without excitons, local fields or phonons", "program": "dft", "known_error": "In our tests it missed 15 measured gaps of compounds of Tl, Pb or Bi by 0.4 eV on average, mostly too low, and eight refractive indices were 4% too high."}, "notes": ["Each transition is smeared by 0.1 eV, which limits how well an onset is placed.", "If this is a halide perovskite, its gap with the coupling is far too narrow: in our tests by 0.5 eV with germanium, and in static cubic cells by 1.1 to 2.1 with tin and 1.5 with lead.", "The remaining notes are on the crystal's structure and ground state.", "Nearly all the compounds of Fr from which the hull is built are copies of like elements' compounds, so a missing competing phase is likelier than usual.", "Without spin–orbit coupling, the gap in r²SCAN+rVV10 of a compound of Pb, Bi or Po can be far wider than the real one, as it is in PbTe and Bi₂Te₃.", "With spin–orbit coupling a gap in r²SCAN+rVV10 is usually too narrow, so it needn't be nearer the real one than the gap without."], "values": {"refractive_index_at_long_wavelengths": 2.47, "electronic_permittivity": 6.08, "refractive_index_at_589_nm": 2.74, "refractive_index_at_589_nm_by_polarisation": {"across c": 2.86, "along c": 2.5}, "birefringence_at_long_wavelengths": 0.277, "birefringence_at_589_nm": 0.366, "abbe_number": null, "onset_of_direct_absorption_at_1_per_μm_eV": 0.8, "onset_above_band_gap_eV": 0.2, "onset_of_direct_absorption_at_10_per_μm_eV": 2.0, "direct_absorption_at_589_nm_per_μm": 14, "efficiency_of_an_ideal_solar_cell_0.5_μm_thick_by_direct_absorption_percent": 15.9}, "structure": {"cell": {"a": 6.292, "c": 5.876}, "sites": [["Fr", "1a", 0, 0, 0], ["Pb", "1d", 0.5, 0.5, 0.5], ["I", "2e", 0, 0.5, 0.5], ["Br", "1c", 0.5, 0.5, 0]], "relaxed_in": "r²SCAN+rVV10", "starting_structure": "a guess, made by putting other elements into another crystal's structure, with its cell estimated from like compounds, by learned potentials and a fit to DFT's volumes"}, "ground_state": {"method": "r²SCAN+rVV10", "program": "dft", "energy_above_hull_meV_per_atom": 37, "magnetic_order": "none"}, "notes_on_the_results": {"notes": ["Every transition is moved up by 0.18 eV, which without the coupling would make the least direct gap 1.82 eV, as in HSE06. The coupling narrows r²SCAN's least direct gap by 1.22 eV, to 0.42 eV, which the shift makes 0.60 eV. It narrows r²SCAN's band gap by 1.22 eV, and the same change turns the 1.82 eV in HSE06 into 0.60 eV.", "The polarisations' onsets lie close together: their spread, from where one reaches 1 per μm to where all do, is 0.04 eV.", "Up to 8 eV, the mean ε₂, smoothed by 0.1 eV, has peaks of 5.7 at 3.3 eV and 4.4 at 7.3 eV.", "Light of 589 nm lies above the direct gap, so the index there is the real part of a complex one, which we haven't tested and which can change fast with the wavelength. The mean index doesn't rise from 656 nm to 486, where it is 2.70 and 2.53, so it has no Abbe number.", "Sunlight (AM1.5G) offers 62.1 mA/cm² above the band gap of 0.60 eV, of which a film 500 nm thick on a mirror, with no reflection at its front, absorbs 52.5. With only the radiative loss of a perfect absorber with that gap, a film's efficiency would be 15.9%.", "Without the coupling, by the same functional and shift, absorption would reach 1 per μm at 1.89 eV, which is 0.07 eV above its band gap of 1.82 eV; the spread between polarisations would be 0.25 eV; at 589 nm the absorption would be 3.0 per μm and the index 2.66; a film's efficiency would be 24.2%."]}, "run_times": {"this_property": ["r²SCAN single point, 2 runs (5 atoms): 7 s (36 k-points) and 15 s (180 k-points) on 4 vCPUs (Intel Xeon).", "r²SCAN single point with band energies, 2 runs (5 atoms, 36 k-points): 7 s (bands at 3 k-points) and 18 s (bands at 55 k-points) on 4 vCPUs (Intel Xeon).", "HSE06 single point with band energies (5 atoms, 36 k-points, bands at 3 k-points): 17 s on 16 vCPUs (Intel Xeon).", "r²SCAN+SOC single point with band energies (5 atoms, 36 k-points, with a search for the band edges over many further k-points): 62 s on 16 vCPUs (Intel Xeon).", "r²SCAN+SOC single point with independent-particle optics (5 atoms, 108 k-points, 6,912-point k-mesh for the optics, 78 empty bands): 31 min on 16 vCPUs (Intel Xeon).", "r²SCAN single point with independent-particle optics (5 atoms, 108 k-points, 6,912-point k-mesh for the optics, 39 empty bands): 2.8 min on 16 vCPUs (Intel Xeon).", "r²SCAN single point with independent-particle optics (5 atoms, 5×5×5 k-mesh, 39 empty bands, k·p interpolation between the k-points): 2.1 min on 4 vCPUs (Intel Xeon).", "Together these used 9.5 vCPU-hours."]}}